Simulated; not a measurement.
{"formula": "CaSe", "space_group": "Fm-3m", "property": "Bader charges", "method": {"name": "r²SCAN+rVV10, with Bader's analysis of the density", "program": "our DFT code", "known_error": "In our tests on over 100 crystals, our DFT code's and VASP's mean charges of an element differed by 0.01 e in the median, and by about 0.3 e at most, in perchlorates, where our DFT code's match a calculation with all the electrons."}, "notes": ["A Bader charge is not an oxidation state: in a salt it's usually smaller, and in an alloy it also counts how the atoms share the space.", "Our own script averages the atoms' charges, and gives any maximum of the density on a bond between two like atoms of a non-metal or metalloid to those atoms.", "The remaining notes are on the crystal's structure and ground state.", "The gap in r²SCAN+rVV10 is typically 20 to 30% too narrow, by our tests."], "values": {"mean_charges_e": {"Ca": 1.5, "Se": -1.5}, "mean_basin_volumes_Å3": {"Ca": 13.8, "Se": 37.8}}, "structure": {"cell": {"a": 5.909}, "sites": [["Ca", "4a", 0, 0, 0], ["Se", "4b", 0.5, 0.5, 0.5]], "relaxed_in": "r²SCAN+rVV10", "starting_structure": "a measured one from the Crystallography Open Database"}, "ground_state": {"method": "r²SCAN+rVV10", "program": "our DFT code", "energy_above_hull_meV_per_atom": 0, "magnetic_order": "none"}, "run_times": {"this_property": ["Our DFT code, r²SCAN+rVV10 single point with Bader charges (2 atoms, 9×9×9 k-mesh): 2 s on 4 vCPUs (AMD EPYC)."]}}